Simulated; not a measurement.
{"fragment": "Cl", "formula": "Cl", "covered_by": "dmap*, 3 in the cell, or 1.9 a nm²", "abbreviations": {"dmap": "1-dimethylamino-2-propoxide, C5H12NO"}, "face": "NiSi(111)", "about": "Part of a network of reactions for the thermal atomic layer deposition of NiSi on itself. The slab was cut from the crystal at rev-vdW-DF2's lattice (a = 5.156, b = 3.364, c = 5.600 Å), and is 8.2 Å thick, with its lowest 57% of atoms held and Ni and Si outermost. In rev-vdW-DF2 it had the lowest surface energy, by only 1 to 3%, of 39 endings of 9 low-index faces that aren't polar, each in its smallest cell, at chemical potentials midway between those of the film's equilibria with its two neighbouring solids. In rev-vdW-DF2's tests of this slab with Cl, CO and an adatom, a finer k-mesh than the energies' moved an energy of adsorption by up to 0.01 eV (0.8%), a wider cell (where the site was the same) by 0.009 eV (0.7%), and more held layers by 0.03 eV (2.3%), where the percentages are of those energies' mean size.", "method": "Plane-wave PAW DFT in our DFT code. rev-vdW-DF2 made the structures and vibrations, from starts that learned potentials proposed, and r²SCAN+rVV10, optB88-vdW and RPBE are single points on those structures. optB88-vdW is close kin to rev-vdW-DF2, so their agreement shows little. RPBE has no dispersion, so it binds large fragments too weakly, to the slab and to each other. A star marks what is adsorbed. Energies are electronic, with no zero-point energy unless they say so. PET-MAD ran with D3 dispersion. The slab is Ni56Si64, with its lowest 68 atoms held, in a cell of 1.54 nm² by 25 Å, with a dipole correction. Its k-mesh is 2×2 shifted for structures and 3×3 shifted for energies, which are extrapolated from a Gaussian smearing of 0.2 eV. Each energy had a search for lower electronic states. rev-vdW-DF2's also tested for a magnet, and the other methods have spin only where it found one. In a bond or a structure the slab's atoms are marked (s) and the layer's (l), and z is from the slab's highest atom under the layer alone. Atoms count as bonded within 1.22 times the sum of their covalent radii plus 0.1 Å, and hollows of different stacking aren't told apart. Wavenumbers are with the slab held still, so by the reduced mass the stretch of a bond to one of its atoms is too low, by up to about half where that atom is much the lighter. The layer is held still too, so the stretch of a heavy atom's bond to one of its light atoms can be several times too low. The layer's copies are spectators, and whatever the equation names is added to them. Every structure has that same count, which stay whole on the slab but are arranged anew, and its energy is taken against the layer alone, as its own search arranged it, which needn't be the lowest way. What is added can squeeze the spectators into the rest of a small cell, which can cost more than on a wide face at this coverage. Only a metal atom that is added, bare or in a complex, may bond to spectators, and not if one of its ligands is their like. Any other bond to one counts as another species, and so as another step. Whether such a layer would form, or last at a process's temperature, isn't tested here.", "the_layer_alone_in_rev-vdW-DF2": {"copies_by_their_bonds": {"N to 1 Si; O to 1 Si": 3}}, "known_errors": ["Against 9 binding energies of H, O and small molecules on Ru, Rh and Ir, derived from measurements, the mean absolute error was 0.33 eV (29% of the mean size) in rev-vdW-DF2, 0.49 (43%) in r²SCAN+rVV10, 0.33 (29%) in optB88-vdW and 0.29 (25%) in RPBE. In rev-vdW-DF2, all of them were too strong. RPBE's error is mostly that of NH₃ and two alkanes, which it binds too weakly or not at all. In rev-vdW-DF2, 7 differences between them of over 0.2 eV (0.61 on average) were 25% off, and 100% had the right sign. So rev-vdW-DF2 missed our pass mark (0.2 eV and 25%, with differences under 50% off and 85% right in sign). Trends between faces are barely tested. No measured case had a halogen, a precursor or a large ligand, or was on Mo or a compound.", "That check is of clean faces. Among spectators only two values were checked, water's binding among O on Ru and CO's barrier to burning among O on Rh (with 0.44 of a layer, against the measured 0.5), and the mean absolute error was 0.18 eV (20% of the mean size) in rev-vdW-DF2, 0.33 (37%) in r²SCAN+rVV10, 0.18 (21%) in optB88-vdW and 0.27 (30%) in RPBE. These are too few for a pass.", "A lower arrangement may exist. A fragment that is no step's reactant has seldom had such a start.", "Of 161 random states and tops on covered faces, a search twice as long from another seed found one lower by over 0.1 eV for 29 (18%), by 1.12 eV at most, and only a higher one for 25. It found one for 1 of the 2 that had none.", "In 14 random cases with no spin in the narrower cells, VASP's r²SCAN+rVV10 gave the saddles' heights over their two ends within 0.008 eV of this program's on average (1.0% of their mean size), and 0.04 eV at worst."], "search": "The learned potential PET-MAD relaxed 64 starts, and then 32 changes to the lowest. Another learned potential relaxed the lowest again. DFT relaxed 4 of the proposed structures.", "reaction": "Cl(g) → Cl*", "its_energy_eV": {"covered": {"rev-vdW-DF2": -3.85, "r²SCAN+rVV10": -4.02, "optB88-vdW": -3.85, "RPBE": -3.26, "range": "0.76 eV, 20% of their mean size (0.17 eV without RPBE)", "signs": "agree"}, "clean": {"rev-vdW-DF2": -3.84, "r²SCAN+rVV10": -3.98, "optB88-vdW": -3.82, "RPBE": -3.45}}, "rise_from_the_clean_face_eV": {"rev-vdW-DF2": -0.01, "r²SCAN+rVV10": -0.04, "optB88-vdW": -0.03, "RPBE": 0.19, "range": "0.23 eV, of values near zero (0.03 eV without RPBE)", "signs": "differ, but only by RPBE's"}, "in_rev-vdW-DF2": {"bonded": "Cl to 1 Si", "bonded_on_the_clean_face": "Cl to 1 Si", "bonds_to_the_slab_Å": {"Cl1–Si(s)": [2.14]}, "bader_charge_e": -0.76, "work_function_eV": {"the_layer_alone": 2.56, "with_it": 2.69}, "to_the_nearest_spectators_Å": ["Cl1–H(l) 2.57", "Cl1–H(l) 2.70", "Cl1–H(l) 3.33"], "structure_Å": "Cl1 0.00 0.00 1.99; Si(s) 0.16 -0.57 -0.06; H(l) -1.70 -1.15 3.54; H(l) 2.07 0.70 3.59; H(l) 2.38 -2.15 2.89"}, "notes": ["Some of the clean face's values are from a cell of another width."], "run_times": ["a search for a fragment's layers with the learned potential PET-MAD (272 atoms): 9,160 s on 16 vCPUs (AMD EPYC).", "anneals by molecular dynamics, and relaxations with a learned potential, and not DFT (177 atoms): 153 s on one shared H100.", "relaxations with a learned potential, and not DFT, 2 runs (177 to 178 atoms): 2 s each on one shared H100.", "rev-vdW-DF2 relaxation of a slab in our DFT code, 9 runs (177 to 178 atoms): 172 to 494 s each on 16 vCPUs (AMD EPYC, Intel Xeon).", "rev-vdW-DF2 single point on a slab in our DFT code, with a search for lower electronic states, 4 runs (177 to 178 atoms): 55 to 1,141 s each on 16 vCPUs (AMD EPYC, Intel Xeon).", "a search for a fragment's poses with the learned potential PET-MAD (121 atoms): 130 s on 16 vCPUs (AMD EPYC).", "a search for a fragment's poses among spectators with the learned potential PET-MAD (178 atoms): 719 s on 16 vCPUs (AMD EPYC).", "r²SCAN+rVV10 single point on a slab in our DFT code, with a search for lower electronic states, 2 runs (177 to 178 atoms): 575 to 900 s each on 16 vCPUs (Intel Xeon).", "optB88-vdW single point on a slab in our DFT code, with a search for lower electronic states, 2 runs (177 to 178 atoms): 82 to 256 s each on 16 vCPUs (AMD EPYC, Intel Xeon).", "RPBE single point on a slab in our DFT code, with a search for lower electronic states, 2 runs (177 to 178 atoms): 75 to 212 s each on 16 vCPUs (Intel Xeon).", "rev-vdW-DF2 force constants of an adsorbate by finite differences in our DFT code (178 atoms): 159 s on 16 vCPUs (AMD EPYC)."]}